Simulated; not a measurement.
{"formula": "Ca3Cu4Sn4", "space_group": "Immm", "property": "orbital make-up of the electronic states", "method": {"name": "r²SCAN, with Löwdin's projections of the states", "program": "our DFT code", "known_error": "In our tests on 61 crystals, our DFT code and VASP agreed within 0.05 eV on a centre and 1 point on a share nine times in ten, but another choice of orbitals often changes a share by 10 to 60% of itself, and typically moves a centre by 0.1 eV, or by 0.3 for an early metal's d and 0.7 for a metal's p."}, "notes": ["Our DFT code projects the states on free atoms' orbitals, made orthogonal by Löwdin's method, and our own script averages over energy, so counts and shares are approximate.", "A shell's centre is the mean energy of the middle 80% of its filled states, over all its element's atoms, and its marks are the means around their 10% and 90% points. Its count includes its share of the bonds, so a formally empty shell has one too.", "Energies are from the Fermi level, and states are counted down to −12 eV, or −17 for Sn 5s and Sn 5p. A shell may have gaps between its marks, so its centre is a mean and needn't be a level. Weight in a distant band can pull a mark far out, and the centre too.", "Densities of states are of both spins, and are converged to about 5%, except beside narrow peaks and in dips. Those at the Fermi level are averaged over about 0.1 eV, so beside a steep edge they take in its tail.", "The rest of the states lies in shells that aren't named, such as most elements' outer s, or in no orbital, as between the atoms. Most metals' empty p shells aren't projected on, so their neighbours' counts and shares take in part of that weight.", "The empty d shell of Ca is projected on for the shares, and not for the counts.", "The d shell of Ca is wide enough to take in part of the neighbours' states, so its weight at the Fermi level can be too high.", "These states are calculated without spin–orbit coupling, which would split Sn 5p."], "structure": {"cell": {"a": 4.543, "b": 7.078, "c": 14.647}, "sites": [["Ca", "2a", 0, 0, 0], ["Ca", "4j", 0.5, 0, 0.3714], ["Cu", "8l", 0, 0.3204, 0.3289], ["Sn", "4h", 0, 0.1988, 0.5], ["Sn", "4i", 0, 0, 0.2221]], "relaxed_in": "r²SCAN", "starting_structure": "a calculated one from the Alexandria database"}, "values": {"filled_shells": {"Cu 3d": {"electrons_per_atom": 9.8, "centre_eV": -2.88, "lower_mark_eV": -3.6, "upper_mark_eV": -2.1}, "Sn 5s": {"electrons_per_atom": 1.6, "centre_eV": -7.32, "lower_mark_eV": -8.9, "upper_mark_eV": -2.7}, "Sn 5p": {"electrons_per_atom": 3.6, "centre_eV": -2.19, "lower_mark_eV": -4.8, "upper_mark_eV": -0.4}}, "states_at_the_fermi_level_per_eV_per_atom": 0.46, "mean_states_per_eV_per_atom_in_ranges_from_the_fermi_level": {"−1.5 to 0 eV": 0.57, "−0.3 to 0 eV": 0.48, "0 to 0.3 eV": 0.38, "0 to 1.5 eV": 0.25}, "shares_at_the_fermi_level_percent": {"Sn 5p": 55, "Ca 3d": 23, "Cu 3d": 12, "Sn 5s": 2, "the rest": 8}, "states_at_the_fermi_level_per_eV_per_atom_of_its_element": {"Ca 3d": 0.39, "Cu 3d": 0.15, "Sn 5s": 0.023, "Sn 5p": 0.69}}, "ground_state": {"method": "r²SCAN", "program": "our DFT code", "energy_above_hull_meV_per_atom": 39, "magnetic_order": "none"}, "notes_on_the_results": {"notes": ["Within 1.5 eV of the Fermi level the density of states, per eV and atom and averaged over about 0.1 eV, is highest (0.68) at −0.60 eV. Within 1.5 eV of the Fermi level it is lowest (0.15) at +1.15 eV."]}, "run_times": {"this_property": ["Our DFT code, r²SCAN single point with density of states, 2 runs (11 atoms, 8×8×8 k-mesh, 15×15×15 k-mesh for the density of states): 48 to 75 s each on 16 vCPUs (AMD EPYC).", "Of these, the runs added for the analysis of the shells (methods run: r²SCAN) used 20 vCPU-minutes.", "Of these, the runs added for the analysis of the Fermi level (methods run: r²SCAN) used 13 vCPU-minutes.", "A calculation may also rest on runs that weren't added for it."]}}